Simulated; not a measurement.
{"formula": "SrSnV2O8", "space_group": "C2/c", "property": "Seebeck coefficient against doping and temperature", "of": {"carriers": "electrons"}, "method": {"name": "Boltzmann equation at a constant relaxation time, on HSE06's bands with spin–orbit coupling, as our own script fitted them to its levels and r²SCAN's", "program": "The DFT code and BoltzTraP2 26.3.1", "known_error": "In our only tests with gaps over 1 eV in r²SCAN, on three oxides and TiCoSb, whose gaps reach 2.2 eV, it fell short of all 14 measured coefficients, typically by a third."}, "notes": ["BoltzTraP2 interpolated the bands from 296 k-points that symmetry leaves distinct, and misses further points near the edges by about 2 meV.", "Each mass is that of one parabolic band with as many electrons and the same conductivity or Seebeck coefficient.", "While one sign of carrier conducts, the coefficient depends on how the relaxation time changes with energy, and not on its length. The second set of values has scattering in proportion to the density of states, which in doped crystals missed measurements by more, nearly always falling short, and sometimes had the wrong sign.", "Doping only moves the Fermi level in the static crystal's bands, which is crude at 10²¹ per cm³. Phonon drag and polarons are left out, and whether the crystal can be so doped or so heated isn't calculated.", "The remaining notes are on the crystal's structure and ground state.", "In our tests on thirteen oxides of pentavalent V, the gap in r²SCAN was from 13% narrower than the measured one to 30% wider, and more often wider."], "caution": "Some of these results are doubtful; see the notes after them.", "structure": {"cell": {"a": 16.718, "b": 5.669, "c": 8.583, "beta": 118.91}, "sites": [["Sr", "4e", 0, 0.6724, 0.25], ["Sn", "4c", 0.25, 0.25, 0], ["V", "8f", 0.1404, 0.2327, 0.2611], ["O", "8f", 0.0396, 0.2804, 0.087], ["O", "8f", 0.1375, 0.0408, 0.8557], ["O", "8f", 0.1589, 0.4722, 0.4033], ["O", "8f", 0.2254, 0.2254, 0.2083]], "relaxed_in": "r²SCAN", "starting_structure": "a guess, made by putting other elements into another crystal's structure, and relaxing or resizing it with learned potentials"}, "values": {"net_doping_per_cm3": [1e+18, 1e+19, 1e+20, 1e+21], "seebeck_coefficient_microvolt_per_K": {"300 K": [-707, -509, -312, -127], "600 K": [-768, -570, -372, -173], "900 K": [-791, -592, -394, -192]}, "seebeck_coefficient_with_scattering_by_density_of_states_microvolt_per_K": {"300 K": [-672, -474, -280, -118], "600 K": [-767, -569, -372, -184], "900 K": [-799, -601, -402, -204]}, "seebeck_coefficient_by_axis_microvolt_per_K": {"best conducting": {"300 K": [-715, -517, -320, -140], "600 K": [-780, -581, -383, -184], "900 K": [-800, -601, -403, -200]}, "second": {"300 K": [-693, -494, -296, -100], "600 K": [-739, -540, -342, -140], "900 K": [-762, -563, -364, -162]}, "third": {"300 K": [-679, -480, -283, -96], "600 K": [-738, -540, -341, -145], "900 K": [-771, -572, -374, -176]}}, "conductivity_over_relaxation_time_1e18_per_ohm_m_s": {"300 K": [0.0098, 0.098, 0.97, 8.9], "600 K": [0.0086, 0.086, 0.86, 8.2], "900 K": [0.0077, 0.077, 0.77, 7.3]}, "conductivity_over_relaxation_time_by_axis_1e18_per_ohm_m_s": {"best conducting": {"300 K": [0.019, 0.19, 1.9, 19], "600 K": [0.019, 0.19, 1.9, 18], "900 K": [0.017, 0.17, 1.7, 17]}, "second": {"300 K": [0.0085, 0.085, 0.83, 7.0], "600 K": [0.0062, 0.062, 0.61, 5.2], "900 K": [0.0048, 0.048, 0.47, 4.2]}, "third": {"300 K": [0.0016, 0.016, 0.16, 1.2], "600 K": [0.0011, 0.011, 0.11, 0.93], "900 K": [0.00088, 0.0088, 0.087, 0.77]}}, "fermi_level_above_the_conduction_band_bottom_eV": {"300 K": [-0.15, -0.09, -0.03, 0.05], "600 K": [-0.35, -0.24, -0.12, 0.02], "900 K": [-0.57, -0.39, -0.21, -0.01]}, "conductivity_mass_in_electron_masses": {"300 K": [2.9, 2.9, 2.9, 3.2], "600 K": [3.3, 3.3, 3.3, 3.5], "900 K": [3.7, 3.7, 3.7, 3.8]}, "seebeck_mass_in_electron_masses": {"300 K": [5.2, 5.2, 5.2, 4.9], "600 K": [4.2, 4.2, 4.2, 3.8], "900 K": [3.3, 3.3, 3.3, 3.0]}, "highest_power_factor_over_relaxation_time_1e10_W_per_m_K2_s": {"300 K": 15, "600 K": 25, "900 K": 27}, "doping_at_that_power_factor_per_cm3": {"300 K": 6e+20, "600 K": 9e+20, "900 K": 1e+21}, "seebeck_coefficient_at_that_power_factor_microvolt_per_K": {"300 K": -162, "600 K": -180, "900 K": -192}, "gap_of_these_bands_eV": 4.85}, "ground_state": {"method": "r²SCAN", "program": "dft", "energy_above_hull_meV_per_atom": 0, "magnetic_order": "none"}, "notes_on_the_results": {"notes": ["The bands are r²SCAN's, corrected by a fit to HSE06's own levels at 36 k-points. Near the edges the fit misses a point that is left out of it by about 2 meV, on average.", "The bands have a gap of 4.85 eV, against a gap of 3.68 eV in r²SCAN with spin–orbit coupling.", "Within 0.3 eV of their bottom, the conduction bands have minima at a point near k = (0.96, 0.37, 0) (2 valleys). Here k is in the reciprocal axes of the conventional cell. Valleys with a barrier of under 15 meV between them count as one.", "The values without an axis are for grains of all orientations side by side. In so low a symmetry the axes are the conductivity's principal ones, which are found anew at each doping and temperature. It can conduct under 5% as well along the third as it does at best, so the coefficient there is of little use.", "The highest power factor is sought among the dopings of 10¹⁷ to 10²¹ per cm³ that give the coefficient the carriers' own sign, and leave the Fermi level within 0.5 eV of the gap. At 900 K it is still rising at one of those limits."]}, "run_times": {"this_property": ["r²SCAN+SOC single point with band energies, 7 runs (24 atoms, 24 k-points): from 17 s (bands at 6 k-points) to 74 s (bands at 75 k-points) on 16 vCPUs (Intel Xeon), summing to 6.2 min.", "Gaussian-process model of a hybrid's correction to the bands, 3 runs: 2 to 5 s each on 4 vCPUs, summing to 12 s.", "HSE06+SOC single point with band energies, 3 runs (24 atoms, 10 k-points, light settings): from 59 s (bands at 9 k-points) to 2.4 min (bands at 12 k-points) on 32 vCPUs, summing to 5.0 min.", "BoltzTraP2, band interpolation and Boltzmann transport (24 atoms, 26 bands, 296 irreducible k-points): 8 s on 4 vCPUs (Intel Xeon).", "BoltzTraP2, band interpolation and search for valleys (24 atoms, 26 bands, 296 irreducible k-points): 3 s on 4 vCPUs (Intel Xeon).", "Together these used 4.4 vCPU-hours."]}}